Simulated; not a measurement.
{"formula": "Li2B4O7", "space_group": "I4_1cd", "property": "relaxed structure and ground state", "method": {"name": "r²SCAN+rVV10", "program": "dft", "in_general": "The crystal is relaxed with density functional theory in a plane-wave PAW code, using r²SCAN+rVV10, with spin. That is r²SCAN, a meta-GGA functional, with the nonlocal rVV10 term for dispersion forces. DFT starts from a learned potential's guess (PET-MAD or PET-OMat) where that lies near the starting structure, and from the starting structure too where the guess goes far. A few collinear magnetic orders are tried wherever a moment survives, and the relaxation keeps the starting symmetry unless such an order lowers it. All this is at 0 K, for perfectly ordered crystals, without zero-point energy, spin–orbit coupling or a Hubbard U."}, "values": {"volume_Å3_per_atom": 8.71, "density_g_per_cm3": 2.48, "formation_energy_eV_per_atom": -2.618, "cohesive_energy_eV_per_atom": 6.34, "band_gap_eV": 6.74, "least_direct_gap_eV": 6.81, "magnetic_order": "none"}, "structure": {"cell": {"a": 9.399, "c": 10.25}, "sites": [["Li", "16b", 0.1496, 0.1654, 0], ["B", "16b", 0.0555, 0.1122, 0.7342], ["B", "16b", 0.0895, 0.332, 0.6034], ["O", "8a", 0, 0, 0.1519], ["O", "16b", 0.0547, 0.3421, 0.0835], ["O", "16b", 0.0647, 0.1799, 0.3089], ["O", "16b", 0.1419, 0.2177, 0.6677]], "relaxed_in": "r²SCAN+rVV10", "starting_structure": "a measured one from the Crystallography Open Database", "before_relaxation": {"space_group": "I4_1cd", "cell": {"a": 9.479, "c": 10.29}, "sites": [["Li", "16b", 0.1497, 0.1651, 0], ["B", "16b", 0.0537, 0.1125, 0.7316], ["B", "16b", 0.0861, 0.3319, 0.5999], ["O", "8a", 0, 0, 0.1492], ["O", "16b", 0.0568, 0.3438, 0.0803], ["O", "16b", 0.0671, 0.1776, 0.3054], ["O", "16b", 0.1372, 0.2183, 0.6645]]}}, "measured": ["Measured at an unlisted temperature: a = 9.479 Å and c = 10.290 Å (Muradyan et al., Kristallografiya 34, 1400, 1989; COD 1511473). The relaxed volume is 2.1% smaller. In the measured cell, the relaxed fractional coordinates put every atom within 0.05 Å of its measured place."], "notes_on_the_results": {"notes": ["Relaxed Li₂B₄O₇: space group I4_1cd, 52 atoms in the primitive cell, 8.71 Å³ per atom, 2.48 g/cm³", "Neighbours: Li has 7 O (4 at 1.96 to 2.10 and 3 at 2.61 to 2.83 Å) [3 more O at 3.26 to 3.27 Å]. B1 has 4 O (2 at 1.45, 1 at 1.50 and 1 at 1.51 Å). B2 has 3 O (1 at 1.35 and 2 at 1.37 Å). O1 has 2 B at 1.45 Å (109° apart) and 2 Li at 2.61 Å. O2 has 2 B at 1.37 and 1.50 Å (120° apart) and 2 Li at 2.00 and 2.07 Å. O3 has 2 B at 1.37 and 1.51 Å (116° apart) and 2 Li at 1.96 and 2.81 Å. O4 has 2 B at 1.35 and 1.45 Å (125° apart) and 1 Li at 2.10 Å. The shortest Li–B distance is 2.65 Å and Li–Li 3.10 Å.", "Formation energy: −2.618 eV per atom, from bcc Li (space group Im-3m), α-rhombohedral B (space group R-3m) and O₂ molecules.", "Cohesive energy: 6.34 eV per atom, from free atoms. The elements' own are Li 1.62, B 6.30, O 2.85.", "Magnetism: no moments survive from a start with parallel spins.", "Band gap (r²SCAN+rVV10): 6.74 eV, indirect, from the zone-boundary point k = (0, 0, 1) to Γ. The least direct gap is 6.81 eV, at Γ. Here k is in the reciprocal axes of the conventional cell."]}, "run_times": {"this_calculation": ["The learned potential PET-MAD, first guess at the structure, which DFT may not use (52 atoms): 11 s on 4 vCPUs (Intel Xeon).", "r²SCAN+rVV10 single point, 2 runs (52 atoms): 15 s (5×5×5 k-mesh) and 45 s (3×3×3 k-mesh, spin-polarised) on 16 vCPUs (AMD EPYC).", "r²SCAN+rVV10 relaxation (52 atoms, 3×3×3 k-mesh, 8 steps): 2.0 min on 16 vCPUs (Intel Xeon).", "r²SCAN+rVV10 single point with band energies, 2 runs (52 atoms, 3×3×3 k-mesh): 15 s (bands at 12 k-points) and 26 s (bands at 37 k-points) on 16 vCPUs (AMD EPYC).", "Together these used 59 vCPU-minutes."]}}